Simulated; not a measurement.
{"formula": "Co2AuTe4", "space_group": "Fd-3m", "property": "electric field gradients and quadrupole couplings", "method": {"name": "r²SCAN", "program": "dft", "known_error": "In our tests on 74 crystals, 83 quadrupole couplings of various elements lay typically 10% from the measured ones, and within 25% four times in five, though small ones can be far off."}, "notes": ["The gradients are for atoms at rest. Vzz is the tensor's principal value of largest size. A coupling is the size of eQVzz/h, for the isotope's tabulated quadrupole moment Q (Stone, IAEA, INDC(NDS)-0833, 2021).", "Spin–orbit coupling is left out, which can move the gradients at and beside Au and Te. In our tests it moved some heavy elements' by next to nothing, and Bi's in Bi₂Se₃ by over half."], "caution": "Some of these results are doubtful; see the notes after them.", "structure": {"origin_choice": 2, "cell": {"a": 10.913}, "sites": [["Co", "16c", 0, 0, 0], ["Au", "8b", 0.375, 0.375, 0.375], ["Te", "32e", 0.2336, 0.2336, 0.2336]], "relaxed_in": "r²SCAN", "starting_structure": "a calculated one from the Alexandria database"}, "values": {"sites": {"Co": {"Vzz_1e21_V_per_m2": -1.24, "asymmetry": 0.0, "Vzz_axis": "along ⟨111⟩", "isotope": "59Co", "quadrupole_coupling_size_MHz": 12.6, "highest_NQR_line_MHz": 2.7}, "Au": {"Vzz_1e21_V_per_m2": 0.0}, "Te": {"Vzz_1e21_V_per_m2": 12.5, "asymmetry": 0.0}}}, "ground_state": {"method": "r²SCAN", "program": "dft", "energy_above_hull_meV_per_atom": 0, "magnetic_order": "none"}, "notes_on_the_results": {"notes": ["Among the atoms of Co, Vzz lies along 4 different directions.", "By Löwdin's projections, Co's d orbitals hold 7.98 electrons, and dxy + dx²−y² − (dxz + dyz)/2 − dz² is −0.01, with z along the axis of Vzz. These counts move charge from anions to cations, so they compare only between sites with like neighbours, and to about 0.03 electron. A positive imbalance makes Vzz more positive, but uneven p orbitals, which aren't counted, often outweigh it.", "At Te, a coarser mesh of k-points may change the gradient by up to a quarter, or by 0.04 × 10²¹ V/m² where it is small."]}, "run_times": {"this_property": ["r²SCAN single point with electric field gradients (14 atoms, 9×9×9 k-mesh): 11 s on 16 vCPUs (AMD EPYC).", "r²SCAN single point with electric field gradients (14 atoms, 7×7×7 k-mesh): 15 s on 4 vCPUs (AMD EPYC).", "r²SCAN single point (14 atoms, 7×7×7 k-mesh): 24 s on 4 vCPUs (AMD EPYC).", "Together these used 5.5 vCPU-minutes."]}}